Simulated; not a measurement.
{"film": "amorphous In–Ga–Zn oxide (In:Ga:Zn = 1:4:1)", "defect": "one added O", "series": "Added O atoms in amorphous In–Ga–Zn oxide (In:Ga:Zn = 1:4:1), from site to site", "method": "Plane-wave PAW DFT in our DFT code, at the one k-point (¼, ¼, ¼) and at the film's own fixed lattice. r²SCAN found the structures, with the middle of a smooth cutoff at 330 eV in the searches and then at 540 eV. HSE06, DD-PBE0 and HISS are single points at those structures, at 510 eV. DD-PBE0 has 1/ε∞ = 0.294 of exact exchange, by the film's calculated ε∞, and HISS is a double range-separated hybrid. An even number of electrons was relaxed without spin, and then tested for a lower magnetic state in r²SCAN, but in the hybrids only at a peroxide's saddles with a narrow gap. \"HSE06, relaxed\" is no single point, but has each structure converged again in HSE06. At each charge DFT relaxed starting structures about the site. Where a first round of those gave a form of the wanted sort, with an even number of electrons, a learned potential proposed more. The lowest form of that sort was taken, which needn't be the lowest in the cell. Where hops were searched, it then settled, step by step, into any lower minimum that it reaches with its charge kept, either over less than 0.2 eV or, if that minimum is no hop away, by a way no higher than its lowest hop. The film wasn't annealed about it. At −2 the added O is an oxide ion like the rest, and is taken to be the one that is left over when all O are matched to the perfect film's sites by the least movement. At 0 two O are bonded, as a peroxide. The first starts lay within about 3.5 Å of the chosen O, and were followed wherever they relaxed to. The charge −1, which has one hole within 4.2 Å of the added O, was searched from their forms. A single hole counts as trapped if two atoms have at least 0.45 of its spin in r²SCAN, by Hirshfeld's moments. r²SCAN tends to spread a hole, and to distort the film too little about it. It may find none where a hybrid would, and the hybrids' single points may bind one too weakly. That, or a missed form, would make the correlation energy U too low. So a hole was also relaxed in HSE06 directly, with the metals pushed back from one O near the defect, and the spin set there. It began from r²SCAN's lowest minimum, or from the form with no hole, and r²SCAN's starts may include its result. In \"HSE06, relaxed\", levels and comparisons between sites take the lower of the two forms, unless that hole went over 4.2 Å away. Where it's over 0.1 eV the lower, those comparisons leave out the other methods' values that involve this charge, as a film's means always do. They leave out those values in every method where HSE06's hole didn't stay at the defect, and r²SCAN's lies over 0.2 eV above one that spread or went elsewhere. A formation energy has the Fermi level at the same method's conduction edge, counts O from ½O₂ at rest, and has Kumagai and Oba's correction for a charge's images. A level (q/q′) is the Fermi level at which those charges' lowest forms tie. Unless they say otherwise, levels are counted from the same method's conduction edge in the perfect cell, with its atoms at rest, so a positive one is in the band. The valence edge is that cell's highest filled level, and a level under it means that the holes would rather be in the band. Two charges' forms may lie at different places, and what is calculated from both then includes the energy of that move. The edges are from a 2×2×2 mesh through Γ. Electrons that spread over more than a quarter of the atoms are the band's, and give no value. Atoms' charges and spins, lengths and harmonic wavenumbers are r²SCAN's, the last with all but the defect's own atoms held. A free energy adds the ideal gases, those atoms' modes and an O₂'s spin states, less the chosen O's three modes for each O of the film that those atoms include or replace, and no other change in the film's vibrations or edges. To see whether the glass itself had relaxed, each of r²SCAN's forms was undone and relaxed, which can miss a gain. A form one hop away wasn't, and may include one. It's the end of a hop that was recorded, and others may end lower. In, Ga and Zn count as bonded to O, F or N within 2.65, 2.35 and 2.5 Å, and to Cl within 0.35 more. Two anions are bonded within 2.1 Å, or 2.3 with Cl. A metal's count of O leaves out an added O₂. Its bond to O is broken or made if it passes that length by 0.15 Å on both sides. Coordinates are in Å from the middle of the defect's anions, or from the O that has most of a lone hole, as are a form's distances to the chosen site and to other forms. The film's change leaves out any atom that is added or taken out, with its bonds.", "film's_making": "The film is modelled by 8 cubic, periodic and stoichiometric cells of 174 atoms, with no surface and no hydrogen of their own. A learned potential cooled each from a melt, at 10 K/ps from 1,900 to 700 K, at no pressure. r²SCAN relaxed the cells to zero pressure, though a cube keeps a shear stress of about 1 GPa, and aged them: it put a vacancy (neutral, and +2) or a proton at each O, or a hydride beside each metal atom, relaxed, undid that and relaxed again, and kept any form that was over 0.04 eV lower with no O–O or metal–metal bond. A wider search can still find lower ones. A sputtered or ALD film isn't made so, and its structure may differ.", "known_errors": "At 30 sites of ten such defects in three compositions, r²SCAN's search was repeated with up to twice the starts and other random shakes. Of their 55 forms, 51 kept their energy within 0.05 eV. The other four differed by 0.3 to 0.5 eV (20 to 35% of r²SCAN's mean gap), two each way, so a search can miss a lower form. In cells four times as large, relaxed again in r²SCAN at the lower cutoff and with no new search, 55 formation energies moved by 0.13 eV, and 39 levels by 0.12 (root mean squares; both about 9% of that gap). Those of charged added O, of two holes and of two trapped electrons moved by up to 0.5. At the same structures, 16 r²SCAN levels differed in VASP by 0.04 eV, and 47 formation energies by 0.08 (root mean squares; 3 and 6% of that gap). From each method's conduction edge, 27 two-electron levels of added O, and of N, F or Cl in an O's place, lay on average 0.60 eV higher in r²SCAN than in the RPA with G₀W₀'s edge, and 0.42 higher in HSE06 (20 and 14% of G₀W₀'s gap). DD-PBE0's and HISS's differed from the RPA's by 2 and 4% of it (root mean squares).", "lab_check": "No energy or level of this defect in an amorphous film was compared with a measurement, so those and their trends with composition are unchecked. We found no sound measured energy of a peroxide of In, Ga or Zn. In crystals, the enthalpies of making Li₂O₂, SrO₂ and BaO₂ from their metals' oxides and O₂ were compared with measured ones, at 298 K and with r²SCAN's harmonic modes. HSE06's were too high by 0.29 eV for each added O (a root mean square; 49% of their size), which misses our bar of 0.2 eV, DD-PBE0's by 49%, HISS's by 41% and r²SCAN's by 27%. HSE06's changes between metals were off by 17% of the measured changes, within our bar of 50%. HSE06's gap of amorphous InGaZnO₄ is 21% under measured ones, and DD-PBE0's and HISS's are 8 to 9% over.", "cell": {"atoms": "In12 Ga48 Zn12 O102", "side_Å": 12.86, "film's_density_g/cm³": 5.53}, "site": "cell 5, site 85, an O that was chosen at random, apart from its cell's others", "cell's_gap_eV": {"r²SCAN": 1.69, "HSE06": 2.87, "DD-PBE0": 4.02, "HISS": 3.81, "HSE06, relaxed": 2.9}, "calculated_static_permittivity_in_the_correction": 11.9, "charges": [{"charge": "0", "starting_structures": "51", "it_is": "a peroxide ion", "bonds": ["O–O at 1.464 Å"], "its_anions": [{"atom": "O", "its_metals_(and_how_many_O_each_has)": "Ga at 1.96 Å (5 O), In at 2.28 Å (6 O)", "Bader_charge_e": -0.72}, {"atom": "O", "its_metals_(and_how_many_O_each_has)": "Ga at 1.97 Å (5 O), Ga at 2.11 Å (5 O)", "Bader_charge_e": -0.7}], "from_the_chosen_site_Å": 0.53, "film's_change": {"furthest_move": "O by 0.51 Å", "move_over_0.5_Å": "1 O", "bonds_broken": "1 Ga–O"}, "its_own_atoms'_wavenumbers_cm⁻¹": [918, 523, 442, 324, 224, 185], "highest_filled_Kohn–Sham_level,_where_it's_over_the_valence_edge_and_lies_at_the_defect,_from_the_conduction_edge_eV": {"HSE06, relaxed": -2.74}, "to_add_for_a_free_energy_eV": {"against": "0.2 bar of O₂"}}, {"charge": "−1", "starting_structures": "9, of which 7 spread the hole over many atoms", "its_anions": [{"atom": "O", "its_metals_(and_how_many_O_each_has)": "Ga at 1.89 Å (5 O), Ga at 2.05 Å (6 O), In at 2.07 Å (6 O)", "Bader_charge_e": -1.15, "spin": 0.25}], "atoms_with_at_least_0.1_of_the_hole's_spin": [{"atom": "O", "its_metals_(and_how_many_O_each_has)": "Ga at 1.84 Å (4 O), Ga at 1.98 Å (6 O)", "Bader_charge_e": -0.89, "spin": 0.63, "is_the_defect's_own_atom": false}, {"atom": "O", "its_metals_(and_how_many_O_each_has)": "Ga at 1.89 Å (5 O), Ga at 2.05 Å (6 O), In at 2.07 Å (6 O)", "Bader_charge_e": -1.15, "spin": 0.25, "from_the_first_Å": 2.18, "is_the_defect's_own_atom": true}], "from_the_chosen_site_Å": 8.22, "film's_change": {"furthest_move": "O by 0.92 Å", "move_over_0.5_Å": "2 O", "bonds_broken": "1 In–O", "bonds_made": "2 Ga–O"}, "of_which_the_images'_correction_in_r²SCAN_eV": 0.12, "the_hole_as_it_relaxed_in_HSE06_directly,_with_that_method's_lengths_and_spins": {"its_anions": [{"atom": "O", "its_metals_(and_how_many_O_each_has)": "Ga at 1.88 Å (5 O), Ga at 2.02 Å (6 O), In at 2.06 Å (6 O)", "spin": 0.21}], "atoms_with_at_least_0.1_of_the_hole's_spin": [{"atom": "O", "its_metals_(and_how_many_O_each_has)": "Ga at 1.84 Å (4 O), Ga at 2.00 Å (6 O)", "spin": 0.7, "is_the_defect's_own_atom": false}, {"atom": "O", "its_metals_(and_how_many_O_each_has)": "Ga at 1.88 Å (5 O), Ga at 2.02 Å (6 O), In at 2.06 Å (6 O)", "spin": 0.21, "from_the_first_Å": 2.17, "is_the_defect's_own_atom": true}], "from_the_chosen_site_Å": 8.21, "from_the_other_charges'_forms_Å": {"0": 8.0, "−2": 0.1}, "film's_change": {"furthest_move": "O by 0.90 Å", "move_over_0.5_Å": "2 O", "bonds_broken": "1 In–O", "bonds_made": "2 Ga–O"}, "notes": ["This is from a second start. From the first, which isn't counted, the hole went to an O 6.7 Å away, where it lies 0.25 eV higher."]}}, {"charge": "−2", "starting_structures": "39", "it_is": "an oxide ion", "its_anions": [{"atom": "O", "its_metals_(and_how_many_O_each_has)": "Ga at 1.84 Å (5 O), Ga at 1.96 Å (5 O), In at 2.06 Å (6 O)", "Bader_charge_e": -1.3}], "from_the_chosen_site_Å": 8.24, "film's_change": {"furthest_move": "O by 1.35 Å", "move_over_0.5_Å": "2 O", "bonds_broken": "1 In–O, 2 Ga–O and 1 Zn–O", "bonds_made": "2 Ga–O"}, "its_own_atoms'_wavenumbers_cm⁻¹": [624, 584, 310], "of_which_the_images'_correction_in_r²SCAN_eV": 0.48, "to_add_for_a_free_energy_eV": {"against": "0.2 bar of O₂", "100 °C": 0.4}}], "between_the_charges'_forms_in_r²SCAN_Å": {"0 and −1": 8.0, "0 and −2": 8.0, "−1 and −2": 0.1}, "levels_from_the_conduction_edge_eV": {"(0/−2)": {"r²SCAN": -0.83, "HSE06": -1.02, "DD-PBE0": -1.51, "HISS": -1.46, "HSE06, relaxed": -1.04}}, "those_levels_over_the_valence_edge_eV": {"(0/−2)": {"r²SCAN": 0.86, "HSE06": 1.85, "DD-PBE0": 2.51, "HISS": 2.35, "HSE06, relaxed": 1.86}}, "stablest_of_these_charges_at_the_conduction_edge,_before_any_hop": {"r²SCAN": "−2", "HSE06": "−2", "DD-PBE0": "−2", "HISS": "−2", "HSE06, relaxed": "−2"}, "those_methods_agree_on_it": true, "note_on_the_runs": "A run of rough relaxations has up to four, with the time of all and the steps of the longest.", "run_times": ["rough r²SCAN relaxations of a search, in our DFT code, 38 runs (174 to 175 atoms): 72 to 2,746 s each on 4 vCPUs (AMD EPYC, Intel Xeon).", "relaxations with a learned potential, and not DFT, 2 runs (175 atoms): 8 to 9 s each on one shared H100.", "r²SCAN relaxation and single point, in our DFT code, 5 runs (174 to 175 atoms): 244 to 394 s each on 8 vCPUs (AMD EPYC, Intel Xeon).", "single points in HSE06, DD-PBE0, HISS, with the search for lower states, in our DFT code, 5 runs (174 to 175 atoms): 41 to 120 s each on one H100.", "HSE06 relaxation and single point, in our DFT code, 7 runs (174 to 175 atoms): 23 to 98 s each on one H100.", "r²SCAN force constants by finite differences, in our DFT code, 3 runs (174 to 175 atoms): 311 to 1,008 s each on 8 vCPUs (Intel Xeon).", "the molecule O₂ in each method, in our DFT code (2 atoms): 68 s on one H200.", "single points in r²SCAN, HSE06, DD-PBE0, HISS, with the search for lower states, in our DFT code (174 atoms): 129 s on one H100.", "single points in HSE06, with the search for lower states, in our DFT code (174 atoms): 39 s on one H100."]}